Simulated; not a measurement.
{"material": "amorphous Zr₀.₇Al₀.₃O₁.₈₅ on 4H-SiC", "family": "amorphous insulators on GaN and silicon carbide", "design": {"channel": "4H-SiC", "host": "Zr", "guest": "Al", "share": 0.3, "nitrogen": 0}, "what": "one cell of amorphous Zr₀.₇Al₀.₃O₁.₈₅", "formula": "Al12Zr28O74", "method": "Quenched from the melt with the learned potential PET-MAD, which also gave the vibrations, and relaxed with its cell in r²SCAN (our DFT code). The gap with vibrations is from one snapshot, so its difference from the gap at rest is noisy. A gap is at Γ. It passes over one filled level for every 20 anions, and up to as many empty ones that are spread over fewer than ten atoms. The optical permittivity is from r²SCAN in VASP.", "check_against_measurements": {"summary": "Barriers for holes were compared with 18 photoemission values from three groups, mostly of simple oxides on GaN. A change of insulator within one group's values was 0.63 eV off, against 1.03 eV for predicting no change, but among the metal oxides alone it was hardly better than predicting no change. Barriers for electrons failed the same check (1.6 eV off, no better than no change), and oxynitrides, the interface's own dipole and the other properties are unchecked.", "properties": {"barrier for holes": {"bar": "missed, with an error in a change of 0.63 eV, where 0.5 was allowed and predicting no change gives 1.03", "least_change_taken_as_resolved": "0.65 eV"}}, "failed": {"barrier for electrons": "an error in a change of 1.63 eV, against a bar of 0.50 and 1.60 for predicting no change"}}, "known_limit": "Against 12 measured cases on GaN and SiC, ten of this method's conduction edges were within about 0.8 eV, as often high as low. MgO's was about 3 eV too low, and that of an oxide of Al and Ti 1.5 eV too high. So a change in the barrier for electrons between insulators was no better than predicting none.", "caveats": ["By our own rule, a cell is partly crystallised if its cations' strongest Bragg peak is over half a perfect crystal's. Glassy ones have 0.15 to 0.4 of it, and some lie between.", "The hybrid's gaps of these glasses can miss those of real films by about 2 eV either way. Silica's is 9.9 eV against a measured 8.9 (Afanas'ev and Stesmans, 2000), and MgO's barriers on GaN are 2.3 eV for holes and 0.1 for electrons, against a measured 1.2 and 2.8 (Supardan and colleagues, 2019)."], "quench_ps": 14.1, "partly_crystallised": false, "density_g_cm3": 4.883, "optical_permittivity_zz": 4.206, "gap_ev": {"r2scan": 4.314, "hse06": 5.441, "dielectric_dependent_pbe0": 6.09, "dielectric_dependent_pbe0_with_vibrations": 5.846}, "cations": {"Al": {"anions_around": 4.667, "median_bond_angstrom": 1.823}, "Zr": {"anions_around": 6.607, "median_bond_angstrom": 2.135}}, "largest_force_left_ev_angstrom": 0.05, "structure_from_learned_potential": {"lattice_angstrom": [[11.359, 0.0, 0.0], [0.0, 11.359, 0.0], [0.0, 0.0, 11.359]], "sites_fractional": [["Al", 0.1936, 0.582, 0.8146], ["O", 0.1713, 0.0528, 0.4162], ["O", 0.7652, 0.269, 0.1502], ["O", 0.8097, 0.5734, 0.7588], ["O", 0.1993, 0.6537, 0.5347], ["O", 0.1674, 0.223, 0.9], ["Al", 0.3776, 0.7653, 0.8617], ["Al", 0.4818, 0.3995, 0.5102], ["O", 0.1493, 0.4936, 0.3515], ["Zr", 0.6116, 0.9919, 0.348], ["O", 0.4649, 0.6335, 0.8634], ["O", 0.4062, 0.8391, 0.7192], ["Zr", 0.471, 0.4632, 0.8031], ["Zr", 0.7404, 0.763, 0.7847], ["O", 0.9415, 0.7638, 0.4069], ["O", 0.2927, 0.4942, 0.9125], ["O", 0.2495, 0.113, 0.663], ["Zr", 0.0005, 0.8927, 0.9217], ["O", 0.323, 0.3041, 0.1036], ["O", 0.3906, 0.3063, 0.8127], ["Zr", 0.4054, 0.5705, 0.0523], ["Al", 0.7244, 0.2458, 0.8187], ["O", 0.5453, 0.6453, 0.4322], ["O", 0.4767, 0.0746, 0.7576], ["Al", 0.3834, 0.16, 0.1314], ["Zr", 0.6794, 0.3845, 0.0174], ["O", 0.6367, 0.4285, 0.1839], ["O", 0.127, 0.9846, 0.8404], ["O", 0.4086, 0.0678, 0.4403], ["O", 0.4234, 0.5128, 0.2269], ["O", 0.3848, 0.8358, 0.4969], ["O", 0.4513, 0.8701, 0.9685], ["O", 0.1356, 0.314, 0.5309], ["O", 0.2466, 0.2497, 0.3254], ["Zr", 0.5438, 0.1154, 0.5907], ["Zr", 0.2788, 0.4136, 0.2628], ["O", 0.1101, 0.3329, 0.1624], ["O", 0.0107, 0.5391, 0.4994], ["O", 0.2774, 0.0619, 0.1974], ["Zr", 0.2021, 0.4755, 0.5577], ["Zr", 0.7118, 0.7838, 0.1053], ["O", 0.0989, 0.6123, 0.9542], ["Zr", 0.5829, 0.5681, 0.2825], ["O", 0.72, 0.86, 0.3505], ["O", 0.542, 0.4867, 0.6257], ["O", 0.4079, 0.1064, 0.9857], ["Zr", 0.0196, 0.9431, 0.441], ["Al", 0.0129, 0.8427, 0.1723], ["O", 0.1092, 0.9116, 0.6075], ["O", 0.513, 0.4482, 0.9875], ["Al", 0.1708, 0.6873, 0.0787], ["Zr", 0.852, 0.1825, 0.597], ["Zr", 0.9817, 0.2004, 0.8706], ["Zr", 0.9086, 0.6208, 0.6227], ["O", 0.8291, 0.2601, 0.9579], ["Zr", 0.2771, 0.1869, 0.4894], ["O", 0.9126, 0.4374, 0.264], ["O", 0.6911, 0.1677, 0.6834], ["Zr", 0.7881, 0.0989, 0.07], ["Zr", 0.0934, 0.6647, 0.3781], ["Al", 0.508, 0.8343, 0.6003], ["O", 0.9964, 0.2074, 0.3438], ["Zr", 0.1107, 0.1433, 0.2347], ["O", 0.8663, 0.7821, 0.6546], ["O", 0.8929, 0.0351, 0.508], ["O", 0.3425, 0.435, 0.4512], ["O", 0.8799, 0.8571, 0.0967], ["O", 0.6443, 0.1591, 0.4429], ["O", 0.8266, 0.4861, 0.0218], ["O", 0.8667, 0.2804, 0.7541], ["O", 0.7203, 0.0834, 0.2407], ["O", 0.6685, 0.9519, 0.0528], ["O", 0.6415, 0.3753, 0.8335], ["O", 0.3117, 0.7202, 0.01], ["O", 0.6542, 0.1565, 0.9426], ["O", 0.6099, 0.7258, 0.6535], ["Zr", 0.252, 0.8005, 0.6111], ["O", 0.0284, 0.9678, 0.2597], ["O", 0.1692, 0.8255, 0.4062], ["Zr", 0.3285, 0.155, 0.8305], ["Zr", 0.9897, 0.3713, 0.4044], ["O", 0.0183, 0.3861, 0.9482], ["O", 0.2963, 0.8032, 0.2141], ["O", 0.236, 0.7284, 0.7835], ["O", 0.5883, 0.9511, 0.5392], ["O", 0.2324, 0.5345, 0.1234], ["O", 0.0022, 0.1319, 0.6982], ["O", 0.7413, 0.6612, 0.2465], ["O", 0.9766, 0.1617, 0.0977], ["O", 0.9207, 0.7462, 0.8716], ["O", 0.6679, 0.9167, 0.8024], ["O", 0.1084, 0.8423, 0.0485], ["Al", 0.1199, 0.036, 0.6968], ["Zr", 0.9317, 0.3484, 0.1159], ["O", 0.437, 0.2603, 0.5647], ["O", 0.0505, 0.5523, 0.7402], ["O", 0.7673, 0.6173, 0.4983], ["O", 0.5856, 0.4057, 0.3973], ["Zr", 0.9366, 0.5613, 0.8943], ["O", 0.5265, 0.7003, 0.1366], ["Zr", 0.3117, 0.9306, 0.3378], ["Al", 0.6211, 0.6051, 0.558], ["Zr", 0.559, 0.0032, 0.9095], ["Al", 0.7882, 0.7265, 0.3827], ["O", 0.4824, 0.9237, 0.2399], ["O", 0.292, 0.5028, 0.7018], ["O", 0.8548, 0.3267, 0.5047], ["O", 0.7109, 0.709, 0.9562], ["Al", 0.4201, 0.8239, 0.1216], ["O", 0.8975, 0.04, 0.9197], ["O", 0.065, 0.6973, 0.2037], ["Zr", 0.6449, 0.266, 0.2892], ["Zr", 0.1949, 0.3739, 0.0002], ["O", 0.5063, 0.1978, 0.219]]}, "structure_after_r2scan": {"lattice_angstrom": [[11.323, -0.165, -0.624], [-0.165, 11.098, 0.355], [-0.624, 0.355, 11.04]], "sites_fractional": [["Al", 0.1678, 0.6416, 0.8464], ["O", 0.1185, 0.0876, 0.4211], ["O", 0.797, 0.2787, 0.1595], ["O", 0.8041, 0.5755, 0.7373], ["O", 0.165, 0.6797, 0.5418], ["O", 0.1504, 0.2452, 0.8863], ["Al", 0.3918, 0.7833, 0.8515], ["Al", 0.5013, 0.3493, 0.5219], ["O", 0.2011, 0.5326, 0.3722], ["Zr", 0.6247, 0.9794, 0.3421], ["O", 0.4693, 0.6449, 0.8757], ["O", 0.4243, 0.8588, 0.7018], ["Zr", 0.4852, 0.4914, 0.7816], ["Zr", 0.7234, 0.7875, 0.7568], ["O", 0.9347, 0.7536, 0.4315], ["O", 0.2584, 0.5145, 0.8927], ["O", 0.2219, 0.1198, 0.6776], ["Zr", 0.0092, 0.8842, 0.9322], ["O", 0.3241, 0.3091, 0.105], ["O", 0.3747, 0.3365, 0.7694], ["Zr", 0.4087, 0.5621, 0.0406], ["Al", 0.7349, 0.2917, 0.7779], ["O", 0.601, 0.6555, 0.4452], ["O", 0.4547, 0.0859, 0.7789], ["Al", 0.3848, 0.1615, 0.1462], ["Zr", 0.6736, 0.363, 0.0173], ["O", 0.6413, 0.41, 0.19], ["O", 0.1275, 0.9793, 0.8502], ["O", 0.3364, 0.9983, 0.4964], ["O", 0.4353, 0.5064, 0.2307], ["O", 0.3706, 0.7707, 0.4653], ["O", 0.4658, 0.8792, 0.9705], ["O", 0.1406, 0.3207, 0.5338], ["O", 0.2633, 0.2413, 0.3285], ["Zr", 0.5242, 0.0338, 0.6229], ["Zr", 0.2864, 0.4198, 0.2751], ["O", 0.1272, 0.3575, 0.1754], ["O", 0.0257, 0.5198, 0.5295], ["O", 0.2713, 0.0602, 0.2068], ["Zr", 0.2291, 0.4947, 0.5576], ["Zr", 0.7335, 0.769, 0.1084], ["O", 0.079, 0.6888, 0.9594], ["Zr", 0.6026, 0.5423, 0.2937], ["O", 0.7285, 0.8486, 0.3137], ["O", 0.5775, 0.4471, 0.6224], ["O", 0.4047, 0.1166, 0.9969], ["Zr", 0.9934, 0.9506, 0.4274], ["Al", 0.0361, 0.8525, 0.1921], ["O", 0.0981, 0.9109, 0.5951], ["O", 0.5039, 0.435, 0.9757], ["Al", 0.1902, 0.7083, 0.099], ["Zr", 0.8051, 0.1501, 0.5878], ["Zr", 0.9685, 0.1935, 0.867], ["Zr", 0.9332, 0.649, 0.6177], ["O", 0.8147, 0.2514, 0.9248], ["Zr", 0.2679, 0.1866, 0.5057], ["O", 0.9579, 0.488, 0.299], ["O", 0.6692, 0.17, 0.6969], ["Zr", 0.815, 0.104, 0.0927], ["Zr", 0.0634, 0.6451, 0.3702], ["Al", 0.5163, 0.7484, 0.5327], ["O", 0.9897, 0.259, 0.3098], ["Zr", 0.1096, 0.1592, 0.2391], ["O", 0.7857, 0.767, 0.5843], ["O", 0.865, 0.0161, 0.4976], ["O", 0.3548, 0.396, 0.4747], ["O", 0.9026, 0.8169, 0.0953], ["O", 0.644, 0.1129, 0.4714], ["O", 0.815, 0.4926, 0.0333], ["O", 0.8689, 0.2941, 0.7101], ["O", 0.7434, 0.0886, 0.2603], ["O", 0.6975, 0.9468, 0.0574], ["O", 0.6519, 0.4, 0.8332], ["O", 0.3169, 0.7275, 0.9987], ["O", 0.6407, 0.1722, 0.0146], ["O", 0.5909, 0.6745, 0.6721], ["Zr", 0.2664, 0.8263, 0.5954], ["O", 0.9801, 0.9974, 0.2339], ["O", 0.1345, 0.8474, 0.3434], ["Zr", 0.3171, 0.1826, 0.8326], ["Zr", 0.9732, 0.3652, 0.4459], ["O", 0.008, 0.439, 0.9703], ["O", 0.3097, 0.7673, 0.2091], ["O", 0.2436, 0.758, 0.7724], ["O", 0.5747, 0.8974, 0.5133], ["O", 0.2391, 0.5428, 0.1147], ["O", 0.9648, 0.0996, 0.7049], ["O", 0.7514, 0.6427, 0.2608], ["O", 0.9915, 0.1985, 0.0788], ["O", 0.9104, 0.782, 0.802], ["O", 0.6451, 0.943, 0.7765], ["O", 0.1313, 0.8762, 0.0792], ["Al", 0.0975, 0.0252, 0.6982], ["Zr", 0.9454, 0.3863, 0.1469], ["O", 0.4506, 0.1999, 0.5571], ["O", 0.0376, 0.5841, 0.7647], ["O", 0.798, 0.5622, 0.5033], ["O", 0.5895, 0.3783, 0.403], ["Zr", 0.9053, 0.5933, 0.9023], ["O", 0.5407, 0.6894, 0.1322], ["Zr", 0.3124, 0.9055, 0.3196], ["Al", 0.6811, 0.5689, 0.6004], ["Zr", 0.5594, 0.0297, 0.9319], ["Al", 0.7681, 0.719, 0.414], ["O", 0.4766, 0.9146, 0.2371], ["O", 0.362, 0.5664, 0.6545], ["O", 0.8142, 0.2804, 0.454], ["O", 0.7422, 0.7101, 0.9336], ["Al", 0.4304, 0.8087, 0.1175], ["O", 0.9061, 0.0315, 0.9429], ["O", 0.0704, 0.687, 0.197], ["Zr", 0.6709, 0.2528, 0.3045], ["Zr", 0.1801, 0.3878, 0.9994], ["O", 0.5176, 0.1637, 0.2482]]}, "run_times": ["r²SCAN and HSE06 on the channel's crystal in our DFT code (8 atoms): 8 s on 16 vCPUs (Intel Xeon).", "melt, quench and vibrations of the glass with PET-MAD, 6 runs (114 atoms): 1,701 to 1,749 s each on 4 vCPUs (AMD EPYC).", "r²SCAN relaxation of the glass in our DFT code, 6 runs (114 atoms): 88 to 669 s each on 16 vCPUs (AMD EPYC).", "levels of the glass in our DFT code, once with HSE06 and twice with dielectric-dependent PBE0, 6 runs (114 atoms): 209 to 320 s each on 16 vCPUs (AMD EPYC).", "melt and quench of the insulator on the channel with PET-MAD, 10 runs (277 atoms): 839 to 2,415 s each on 16 vCPUs (AMD EPYC, Intel Xeon).", "r²SCAN relaxation of the stack in our DFT code, 10 runs (373 atoms): 201 to 491 s each on 16 vCPUs (AMD EPYC, Intel Xeon)."]}